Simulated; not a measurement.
{"formula": "Y2IrB6", "space_group": "Pbam", "property": "Bader charges", "method": {"name": "r²SCAN, with Bader's analysis of the density", "program": "our DFT code", "known_error": "In our tests on over 100 crystals, our DFT code's and VASP's mean charges of an element differed by 0.01 e in the median, and by about 0.3 e at most, in perchlorates, where our DFT code's match a calculation with all the electrons."}, "notes": ["Sites are numbered by element in the order of the structure's list, and are given only where an element's atoms differ by 0.05 e or more.", "A Bader charge is not an oxidation state: in a salt it's usually smaller, and in an alloy it also counts how the atoms share the space.", "Our own script averages the atoms' charges, and gives any maximum of the density on a bond between two like atoms of a non-metal or metalloid to those atoms.", "Electrons between the atoms, as in an electride, count as an atom's unless the density has a maximum there.", "The values leave out spin–orbit coupling."], "values": {"mean_charges_e": {"Y": 1.72, "Ir": -0.43, "B": -0.5}, "charges_of_unlike_sites_e": {"Y1": 1.65, "Y2": 1.78, "B1": -0.44, "B2": -0.39, "B3": -0.86, "B4": -0.43, "B5": -0.45, "B6": -0.44}, "mean_basin_volumes_Å3": {"Y": 12.5, "Ir": 16.9, "B": 9.1}}, "structure": {"cell": {"a": 9.214, "b": 11.534, "c": 3.637}, "sites": [["Y", "4g", 0.0549, 0.1241, 0], ["Y", "4g", 0.1765, 0.4124, 0], ["Ir", "4g", 0.1388, 0.6783, 0], ["B", "4h", 0.0166, 0.2866, 0.5], ["B", "4h", 0.0527, 0.5668, 0.5], ["B", "4h", 0.1178, 0.9675, 0.5], ["B", "4h", 0.1342, 0.8146, 0.5], ["B", "4h", 0.2066, 0.233, 0.5], ["B", "4h", 0.2479, 0.5791, 0.5]], "relaxed_in": "r²SCAN", "starting_structure": "a calculated one from the Open Quantum Materials Database"}, "ground_state": {"method": "r²SCAN", "program": "our DFT code", "energy_above_hull_meV_per_atom": 38, "magnetic_order": "none"}, "run_times": {"this_property": ["Our DFT code, r²SCAN single point with Bader charges (36 atoms, 240 k-points): 30 s on 16 vCPUs (AMD EPYC)."]}}